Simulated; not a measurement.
{"formula": "ZnZr2F11", "space_group": "C2/c", "property": "relaxed structure and formation energy", "method": {"name": "r²SCAN", "program": "dft", "known_error": "On oxides and halides in our tests, it missed measured formation enthalpies by 0.07 eV per atom and volumes by 1% on average. Its competing phases and elements may have used any of our builds. Put on one zero, their energies agreed within 0.13 meV per atom in nine of ten, but about one magnetic run in fifty ended in another state."}, "notes": ["The hull is built from a list of measured and predicted phases of these elements, in the same method. Most of those were relaxed by a learned potential and then loosely by DFT, which in a few left the potential's cell as it was.", "In our tests the cohesive energies of 22 transition metals missed by 0.4 eV per atom on average, and a compound carries its elements' errors in proportion.", "A label such as F1 counts that element's sites, in the structure's order.", "The formation energy is relative to hcp Zn, ω-Zr (lower in r²SCAN than its usual form) and F₂ molecules.", "Our list of phases has no other structure of this formula, so none was compared.", "Where the moments lie on non-metals, the gap in r²SCAN can be far narrower than a hybrid functional's.", "r²SCAN can choose the wrong magnetic order, or give one to a crystal that really has none."], "caution": "Some of these results are doubtful; see the notes after them.", "values": {"formation_energy_eV_per_atom": -3.368, "energy_above_hull_meV_per_atom": 80, "cohesive_energy_eV_per_atom": 4.98, "band_gap_eV": 0.89, "gap_is_direct": true, "least_direct_gap_eV": 0.89, "density_g_per_cm3": 3.99, "volume_Å3_per_atom": 13.57, "magnetic_order": "ferromagnetic", "kind_of_order_is_decided_in_this_method": false, "net_moment_μB_per_formula_unit": 1.0, "dimensions_of_bonding": 3, "is_polar": false, "nearest_neighbours_Å": {"Zn–F": 2.01, "Zr–F": 2.01, "F–F": 2.12}, "neighbours": {"Zn": "6 F (4 at 2.01 and 2 at 2.04 Å) [ZnF₆ octahedron, angles 86 to 99°]", "Zr": "7 F at 2.01 to 2.24 Å", "F1": "2 F at 2.12 Å and 2 Zr at 2.24 Å", "F2, F3 and F5": "1 Zr at 2.01 to 2.03 Å and 1 Zn at 2.01 to 2.04 Å (Zr–F–Zn 142 to 148°)", "F4": "1 Zr at 2.02 Å", "F6": "2 Zr at 2.06 and 2.13 Å (155° apart)"}, "shortest_distances_of_other_pairs_Å": {"Zn–Zr": 3.82}, "lowest_mixture_of_other_formulas": [{"formula": "ZrF4", "space_group": "P2_1/c", "share_of_atoms": 0.714, "formation_energy_eV_per_atom": -4.045, "structure_is_from": "the Materials Project"}, {"formula": "ZnF2", "space_group": "P4_2/mnm", "share_of_atoms": 0.214, "formation_energy_eV_per_atom": -2.591, "structure_is_from": "the Materials Project"}, {"formula": "F2", "space_group": "C2/c", "share_of_atoms": 0.071, "formation_energy_eV_per_atom": -0.048, "structure_is_from": "the Materials Project"}], "energy_above_that_mixture_meV_per_atom": 80}, "structure": {"cell": {"a": 12.996, "b": 8.097, "c": 9.438, "beta": 130.07}, "sites": [["Zn", "4e", 0, 0.1254, 0.25], ["Zr", "8f", 0.2421, 0.3551, 0.2123], ["F", "4c", 0.25, 0.25, 0], ["F", "8f", 0.0812, 0.0596, 0.7024], ["F", "8f", 0.0801, 0.2868, 0.1834], ["F", "8f", 0.1041, 0.4208, 0.9441], ["F", "8f", 0.1694, 0.1215, 0.5165], ["F", "8f", 0.2063, 0.3907, 0.7223]], "relaxed_in": "r²SCAN", "before_relaxation": {"source": "a calculated one from the Alexandria database", "space_group": "C2/c", "cell": {"a": 13.377, "b": 8.218, "c": 9.704, "beta": 129.82}, "sites": [["Zn", "4e", 0, 0.1326, 0.25], ["Zr", "8f", 0.2461, 0.3499, 0.2142], ["F", "4c", 0.25, 0.25, 0], ["F", "8f", 0.0864, 0.0552, 0.7141], ["F", "8f", 0.0896, 0.2907, 0.1966], ["F", "8f", 0.1059, 0.4175, 0.952], ["F", "8f", 0.1586, 0.1318, 0.5159], ["F", "8f", 0.2095, 0.3967, 0.7305]]}}, "notes_on_the_results": {"notes": ["DFT reaches this structure both by itself and after a learned potential has taken the relaxation's first steps. No distortion of lower symmetry was looked for, except any that an order of spins or orbitals brings, so the crystal may be unstable against one.", "The lowest orders that were compared lie within 1 meV per magnetic atom of each other, so in this method the crystal would order only below about 10 K, if at all, unless other pairs of spins couple more strongly.", "Through its 6 F, Zn shares corners with 6 Zr. Through its 7 F, Zr shares corners with 3 Zn and 3 Zr.", "The magnetic order is undecided, since the lowest states are too close to rank with confidence.", "The band gap is direct, at the zone-boundary point k = (0.5, 0.5, 0). Both edges of the gap belong to the minority spin. Here k is in the reciprocal axes of the conventional cell."]}, "run_times": {"relaxation_and_ground_state": ["The learned potential PET-MAD, first guess at the structure, which DFT may not use (28 atoms): 17 s on 4 vCPUs (AMD EPYC).", "r²SCAN single point, 11 runs (spin-polarised): from 7 s (28 atoms, 3×3×3 k-mesh) to 25 s (28 atoms, 100 k-points) on 16 vCPUs (AMD EPYC), summing to 2.9 min.", "r²SCAN single point (28 atoms, 32 k-points, light settings): 12 s on 4 vCPUs (AMD EPYC).", "r²SCAN relaxation, 2 runs (28 atoms, spin-polarised): 20 s (3×3×3 k-mesh, 8 steps) and 77 s (108 k-points, 12 steps) on 16 vCPUs (AMD EPYC).", "r²SCAN single point, 15 runs (spin-polarised, light settings): from 20 s to 36 s (both of those: 28 atoms, 32 k-points) on 16 vCPUs (AMD EPYC), summing to 7.3 min.", "r²SCAN single point with band energies, 2 runs (28 atoms, 100 k-points, spin-polarised): 32 s (bands at 59 k-points) and 48 s (bands at 120 k-points) on 16 vCPUs (AMD EPYC).", "Together these used 3.5 vCPU-hours."]}}